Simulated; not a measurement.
{"formula": "TiTa5", "space_group": "Cmmm", "property": "relaxed structure and formation energy", "method": {"name": "r²SCAN", "program": "dft", "known_error": "On alloys and other crystals with few anions or none in our tests, it missed measured formation enthalpies by 0.05 eV per atom and volumes by 1.5% on average. Its competing phases and elements may have used any of our builds. Put on one zero, their energies agreed within 0.13 meV per atom in nine of ten, but about one magnetic run in fifty ended in another state."}, "notes": ["A learned potential took the relaxation's first steps, and DFT finished it. No distortion of lower symmetry was looked for, except any that an order of spins or orbitals brings, so the crystal may be unstable against one.", "The values with spin–orbit coupling rest on a further run, with no atom moved and the spins started along c. All the others leave it out.", "The hull is built from a list of measured and predicted phases of these elements, in the same method. Most of those were relaxed by a learned potential and then loosely by DFT, which in a few left the potential's cell as it was.", "In our tests the cohesive energies of 22 transition metals missed by 0.4 eV per atom on average, and a compound carries its elements' errors in proportion.", "The states at the Fermi level are averaged over about 0.1 eV.", "A label such as Ta1 counts that element's sites, in the structure's order.", "The formation energy is relative to ω-Ti (lower in r²SCAN than its usual form) and bcc Ta."], "caution": "Some of these results are doubtful; see the notes after them.", "structure": {"cell": {"a": 4.635, "b": 13.982, "c": 3.316}, "sites": [["Ti", "2a", 0, 0, 0], ["Ta", "2c", 0.5, 0, 0.5], ["Ta", "4i", 0, 0.3354, 0], ["Ta", "4j", 0, 0.1682, 0.5]], "relaxed_in": "r²SCAN", "before_relaxation": {"source": "a calculated one from the Alexandria database", "space_group": "Cmmm", "cell": {"a": 4.658, "b": 14.005, "c": 3.321}, "sites": [["Ti", "2a", 0, 0, 0], ["Ta", "2c", 0.5, 0, 0.5], ["Ta", "4i", 0, 0.3357, 0], ["Ta", "4j", 0, 0.168, 0.5]]}}, "values": {"formation_energy_eV_per_atom": 0.036, "energy_above_hull_meV_per_atom": 44, "cohesive_energy_eV_per_atom": 7.37, "band_gap_eV": 0.0, "states_at_fermi_level_per_eV_per_atom": 1.3, "unenhanced_sommerfeld_coefficient_mJ_per_K2_per_mol_of_atoms": 3.07, "density_g_per_cm3": 14.72, "volume_Å3_per_atom": 17.91, "magnetic_order": "antiferromagnetic", "kind_of_order_is_decided_in_this_method": true, "net_moment_μB_per_formula_unit": 0.0, "formation_energy_with_spin_orbit_eV_per_atom": 0.032, "band_gap_with_spin_orbit_eV": 0.0, "states_at_fermi_level_with_spin_orbit_per_eV_per_atom": 1.35, "dimensions_of_bonding": 3, "is_polar": false, "nearest_neighbours_Å": {"Ta–Ta": 2.84, "Ti–Ta": 2.85}, "neighbours": {"Ti": "12 Ta (4 at 2.85, 4 at 2.88 and 4 at 3.27 Å) and 2 Ti at 3.32 Å", "Ta1": "10 Ta (4 at 2.84, 4 at 3.30 and 2 at 3.32 Å) and 4 Ti at 2.85 Å", "Ta2": "12 Ta (8 at 2.84 to 2.87 and 4 at 3.32 to 3.33 Å) and 2 Ti at 3.27 Å", "Ta3": "12 Ta (6 at 2.85 to 2.87 and 6 at 3.26 to 3.32 Å) and 2 Ti at 2.88 Å"}, "lowest_mixture_of_other_formulas": [{"formula": "Ta", "space_group": "P-42_1m", "share_of_atoms": 0.833, "formation_energy_eV_per_atom": -0.01, "lies_below_the_elements_reference": true, "structure_is_from": "the Materials Project"}, {"formula": "Ti", "share_of_atoms": 0.167}], "energy_above_that_mixture_meV_per_atom": 44}, "notes_on_the_results": {"notes": ["Another structure of this formula, one from Alexandria in space group P2_1/m, is level with the crystal, and has nearly the same volume.", "Only some starts reach its moments, and DFT often gives such a metal moments that the real one lacks, so this one's may not be real."]}, "run_times": {"relaxation_and_ground_state": ["The learned potential PET-MAD, first guess at the structure, which DFT may not use (6 atoms): 13 s on 4 vCPUs (AMD EPYC).", "r²SCAN single point, 19 runs: from 8 s (6 atoms, 288 k-points, light settings) to 36 s (12 atoms, 144 k-points, spin-polarised, light settings) on 4 vCPUs (AMD EPYC), summing to 5.6 min.", "r²SCAN single point, 4 runs (spin-polarised): from 7 s (12 atoms, 144 k-points, light settings) to 27 s (24 atoms, 72 k-points, light settings) on 16 vCPUs (AMD EPYC), summing to 73 s.", "r²SCAN relaxation, 2 runs (6 atoms, 336 k-points, 5 steps): 16 to 18 s each on 4 vCPUs (AMD EPYC).", "r²SCAN relaxation, 4 runs: from 11 s (6 atoms, 864 k-points, 4 steps) to 37 s (12 atoms, 432 k-points, spin-polarised, 4 steps) on 16 vCPUs (AMD EPYC), summing to 83 s.", "r²SCAN single point with band energies (12 atoms, 432 k-points, bands at 188 k-points, spin-polarised): 40 s on 16 vCPUs (AMD EPYC).", "r²SCAN single point with density of states (12 atoms, 135 k-points, 1,080-point k-mesh for the density of states, spin-polarised): 23 s on 16 vCPUs (AMD EPYC).", "r²SCAN+SOC single point with density of states (12 atoms, 135 k-points, 1,080-point k-mesh for the density of states): 85 s on 16 vCPUs (AMD EPYC).", "Together these used 1.8 vCPU-hours."]}}